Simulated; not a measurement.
{"formula": "PbTe", "space_group": "Fm-3m", "property": "relaxed structure and ground state", "method": {"name": "BLYP", "program": "dft", "in_general": "The crystal is relaxed with density functional theory in a plane-wave PAW code, using BLYP, a GGA functional, with spin. DFT starts from a learned potential's guess (PET-MAD or PET-OMat) where that lies near the starting structure, and from the starting structure too where the guess goes far. A few collinear magnetic orders are tried wherever a moment survives, and the relaxation keeps the starting symmetry unless such an order lowers it. All this is at 0 K, for perfectly ordered crystals, without zero-point energy, spin–orbit coupling, a Hubbard U or long-range dispersion forces.", "caveats": ["Spin–orbit coupling, which is left out, may narrow or close this gap. In our tests on 186 insulators with lead, pooled over methods from PBE and r²SCAN to hybrids and G₀W₀, it took 0.3 eV off the gap in the median, and up to 1.4."]}, "structure": {"cell": {"a": 6.736}, "sites": [["Pb", "4a", 0, 0, 0], ["Te", "4b", 0.5, 0.5, 0.5]], "relaxed_in": "BLYP", "starting_structure": "a measured one from the Crystallography Open Database", "before_relaxation": {"space_group": "Fm-3m", "cell": {"a": 6.454}, "sites": [["Pb", "4a", 0, 0, 0], ["Te", "4b", 0.5, 0.5, 0.5]]}}, "values": {"volume_Å3_per_atom": 38.21, "density_g_per_cm3": 7.27, "formation_energy_eV_per_atom": -0.461, "band_gap_eV": 1.0, "least_direct_gap_eV": 1.0, "magnetic_order": "none"}, "measured": ["Measured at 298 K: a = 6.454 Å (Noda et al., Acta Crystallographica C, 1987; COD 9011358). The relaxed volume is 13.7% larger."], "notes_on_the_results": {"notes": ["Relaxed PbTe: space group Fm-3m, 2 atoms in the primitive cell, 38.21 Å³ per atom, 7.27 g/cm³", "Neighbours: Pb has 6 Te at 3.37 Å [PbTe₆ octahedron]. Te has 6 Pb at 3.37 Å.", "Formation energy: −0.461 eV per atom, from fcc Pb (space group Fm-3m) and trigonal Te (space group P3_121).", "Magnetism: no moments survive from a start with parallel spins.", "Band gap (BLYP): 1.00 eV, direct, at L. Spin–orbit coupling, which is left out, may narrow or close this gap. In our tests on 186 insulators with lead, pooled over methods from PBE and r²SCAN to hybrids and G₀W₀, it took 0.3 eV off the gap in the median, and up to 1.4."]}, "run_times": {"this_calculation": ["BLYP single point (2 atoms, 5×5×5 k-mesh, spin-polarised): 2 s on 4 vCPUs (Intel Xeon).", "BLYP relaxation, 2 runs (2 atoms): 4 s (5×5×5 k-mesh, 7 steps) and 11 s (8×8×8 k-mesh, 2 steps) on 4 vCPUs (Intel Xeon).", "BLYP single point with band energies, 2 runs (2 atoms, 5×5×5 k-mesh): 4 s (bands at 13 k-points) and 6 s (bands at 47 k-points) on 4 vCPUs (Intel Xeon).", "Together these used 1.8 vCPU-minutes."]}}